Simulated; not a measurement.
{"formula": "Ni2FeSe3", "space_group": "P2_1/m", "property": "magnetic ground state among collinear orders", "method": {"name": "r²SCAN+rVV10", "program": "dft", "known_error": "On metals of V to Ni other than oxides and halides in our tests, it told rightly whether a magnet has a net moment or is an antiferromagnet in 82 of 96, made strong magnets' net moments 14% too large on average, and gave moments to 13 of 22 that have no magnetic order. Its competing phases and elements may have used any of our builds. Put on one zero, their energies agreed within 0.13 meV per atom in nine of ten, but about one magnetic run in fifty ended in another state."}, "notes": ["The moments are spins alone, and a site's is that within a sphere whose radius is about 0.4 of its atom's shortest bond.", "A label such as Ni1 counts that element's sites, in the structure's order.", "The polarisation is averaged over about 0.1 eV.", "Moments that are too large can reverse the polarisation's sign, as they do in iron.", "In our tests, without rVV10, r²SCAN made most magnetic metals' net moments too large, a few by over half. A weak moment can be several times too large, and even a large one may not be real.", "Without a U, r²SCAN+rVV10 can turn an insulating sulfide or selenide with moments into a metal, as r²SCAN did GaV₄S₈ in our tests, though most such metals had no gap in HSE06 either."], "caution": "Some of these results are doubtful; see the notes after them.", "structure": {"cell": {"a": 6.745, "b": 3.524, "c": 9.28, "beta": 102.71}, "sites": [["Ni", "2e", 0.0565, 0.25, 0.4246], ["Ni", "2e", 0.5976, 0.25, 0.0869], ["Fe", "2e", 0.219, 0.25, 0.7077], ["Se", "2e", 0.5705, 0.25, 0.8286], ["Se", "2e", 0.7231, 0.25, 0.4925], ["Se", "2e", 0.9502, 0.25, 0.1694]], "relaxed_in": "r²SCAN+rVV10", "starting_structure": "a calculated one from the Alexandria database"}, "values": {"magnetic_order": "ferrimagnetic", "kind_of_order_is_decided_in_this_method": true, "net_moment_μB_per_formula_unit": 2.43, "magnetisation_T": 0.26, "site_moments_μB": {"Ni1": -0.35, "Ni2": -0.28, "Fe": 3.12, "Se1": -0.03, "Se2": -0.05}, "spin_polarisation_at_fermi_level_percent": 52, "list_of_orders": [{"order": "parallel spins on Fe with Ni1 and Ni2 opposed", "energy_meV_per_magnetic_atom": 0}, {"order": "spins opposed in all of the Fe–Fe pairs at 3.52 Å, half at 4.66 Å, half at 6.15 Å, half at 6.23 Å and all at 6.75 Å", "energy_meV_per_magnetic_atom": 32}, {"order": "spins opposed in none of the Fe–Fe pairs at 3.52 Å, none at 4.66 Å, none at 6.15 Å, all at 6.23 Å and all at 6.75 Å", "energy_meV_per_magnetic_atom": 34}, {"order": "spins opposed in all of the Fe–Fe pairs at 3.52 Å, half at 4.66 Å, half at 6.15 Å, half at 6.23 Å and none at 6.75 Å", "energy_meV_per_magnetic_atom": 36}]}, "ground_state": {"method": "r²SCAN+rVV10", "program": "dft", "energy_above_hull_meV_per_atom": 83}, "notes_on_the_results": {"notes": ["By their coarse meshes of k-points, the list's energies can be several meV off.", "This is the lowest state found from 34 collinear starts. The list's distances and energies, per Fe, are from rougher runs with fewer k-points, on the structure relaxed from parallel spins. With the two compared states relaxed and with the full k-points, the best other state whose large spins aren't parallel lies 21 meV per Fe higher. The list leaves out further states, from +39 up."]}}